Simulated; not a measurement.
{"formula": "CsAg3F6", "space_group": "P1", "property": "effective masses", "method": {"name": "r²SCAN without spin–orbit coupling or phonons, as the bare bands' conductivity masses, averaged over each edge's carriers at 300 K", "program": "The DFT code and BoltzTraP2 26.3.1", "known_error": "We have no test on magnets, whose masses depend strongly on the functional."}, "notes": ["A carrier's mass is the harmonic mean over directions.", "The distance to the next band is the least at one k-point, among the states within 0.1 eV of the edge.", "The moments are held in their order, which a real crystal may have lost at 300 K. Another order, even of nearly the same energy, can halve or double a heavy mass.", "Values are capped at 50 mₑ. A heavier mass is only rough, and the interpolation's noise can make it far too light.", "The remaining notes are on the crystal's structure and ground state.", "r²SCAN can choose the wrong magnetic order, or give one to a crystal that really has none."], "caution": "Some of these results are doubtful; see the notes after them.", "values": {"electron_mass_mₑ": 0.86, "electron_masses_by_direction_mₑ": {"along [101]": 0.31, "at 7° from [011]": 6.4, "at 6° from [110]": 7.4}, "electron_density_of_states_mass_mₑ": 4.4, "effective_density_of_conduction_states_at_300_K_per_cm3": 2.3e+20, "distance_to_the_next_conduction_band_of_its_spin_eV": 0.01, "hole_mass_mₑ": 2.5, "hole_masses_by_direction_mₑ": {"at 20° from [10−1]": 1.4, "at 20° from the normal to the ac plane": 2.1, "at 3° from [101]": "over 50"}, "hole_density_of_states_mass_mₑ": 3.8, "effective_density_of_valence_states_at_300_K_per_cm3": 1.9e+20, "distance_to_the_next_valence_band_of_its_spin_eV": 0.24}, "structure": {"cell": {"a": 6.105, "b": 6.075, "c": 6.207, "alpha": 118.62, "beta": 92.45, "gamma": 116.98}, "sites": [["Cs", "1a", 0, 0, 0], ["Ag", "1a", 0.2711, 0.5151, 0.7612], ["Ag", "1a", 0.4017, 0.8749, 0.406], ["Ag", "1a", 0.7601, 0.5172, 0.2626], ["F", "1a", 0.0196, 0.5224, 0.5135], ["F", "1a", 0.1283, 0.0618, 0.5049], ["F", "1a", 0.4685, 0.9725, 0.0612], ["F", "1a", 0.5127, 0.5109, 0.0111], ["F", "1a", 0.5481, 0.6279, 0.5068], ["F", "1a", 0.9784, 0.4763, 0.0144]], "relaxed_in": "r²SCAN", "starting_structure": "a calculated one from the Alexandria database"}, "ground_state": {"method": "r²SCAN", "program": "dft", "energy_above_hull_meV_per_atom": 40, "magnetic_order": "antiferromagnetic"}, "notes_on_the_results": {"notes": ["Holes: 1.38 mₑ at 20° from [10−1], 2.06 at 20° from the normal to the ac plane and 84 at 3° from [101], with a harmonic mean of 2.45. Their density-of-states mass, with all bands and valleys, is 3.84 mₑ. At the edge's own wavevector, the next band of its spin lies 0.36 eV lower. Among the states within 0.1 eV of the edge, that vertical distance falls to about 0.24 eV.", "HSE06 puts a band edge in another valley, so the masses may differ from these.", "The gap of these bands, 0.43 eV, is well under HSE06's, 2.19, so their edges may be other states than the real ones, or have other shapes.", "The magnetic cell is twice as large as the crystal's primitive cell. That folds the bands, so the next band can be the same one, brought from another wavevector.", "The remaining notes are on the crystal's structure and ground state.", "Against the structure on which the magnetic orders were first compared, the lowest one's relaxation strains the crystal by up to 2.6% and shifts atoms by up to 0.08 Å.", "Without a U, the gap in r²SCAN of a compound with moments on an open d shell can be several times too narrow."]}, "run_times": {"this_property": ["r²SCAN single point with band energies, 6 runs (20 atoms, 256 k-points, spin-polarised): from 55 s (bands at 2 k-points) to 8.2 min (bands at 288 k-points) on 16 vCPUs, summing to 18 min.", "BoltzTraP2, band interpolation and Boltzmann transport (20 atoms, 12 bands, 592 irreducible k-points): 8 s on 4 vCPUs (Intel Xeon).", "Together these used 4.9 vCPU-hours."]}}